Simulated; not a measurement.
{"formula": "Rb2Mo(IO3)6", "space_group": "R-3", "property": "band gap", "method": {"name": "HSE06, without phonons or spin–orbit coupling", "program": "dft", "known_error": "In our one test on a magnet of a 4d or 5d metal HSE06's gap was about 2 eV wider than the measured one, and in 44 magnetic insulators of 3d metals it missed by 0.7 eV on average."}, "notes": ["Whether the gap is direct is judged in the zone of the magnetic cell, which is twice as large as the crystal's primitive cell and folds its bands.", "Spin–orbit coupling, which is left out, may change this gap.", "The remaining notes are on the crystal's structure and ground state.", "r²SCAN can choose the wrong magnetic order, or give one to a crystal that really has none."], "structure": {"cell": {"a": 11.508, "c": 11.505}, "sites": [["Rb", "6c", 0, 0, 0.3329], ["Mo", "3a", 0, 0, 0], ["I", "18f", 0.0182, 0.4063, 0.7772], ["O", "18f", 0.0467, 0.5739, 0.3599], ["O", "18f", 0.0663, 0.5413, 0.122], ["O", "18f", 0.074, 0.1612, 0.1048]], "relaxed_in": "r²SCAN", "starting_structure": "a measured one from the Crystallography Open Database"}, "values": {"band_gap_eV": 1.93, "gap_type": "direct", "least_direct_gap_eV": 1.93, "band_gap_with_spin_orbit_eV": null}, "ground_state": {"method": "r²SCAN", "program": "dft", "energy_above_hull_meV_per_atom": 57, "band_gap_eV": 0.63, "band_gap_with_spin_orbit_eV": 0.62, "magnetic_order": "antiferromagnetic"}, "notes_on_the_results": {"notes": ["HSE06 with spin–orbit coupling isn't set up here for magnets. The change that the coupling makes in r²SCAN would leave a gap of 1.91 eV, but what it does to this partly filled shell there needn't hold in HSE06."]}, "run_times": {"this_property": ["HSE06 single point with band energies (54 atoms, 2×2×2 k-mesh, bands at 1 k-point, spin-polarised): 51 s on 32 vCPUs (AMD EPYC)."]}}